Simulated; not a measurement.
{"material": "amorphous Ta₂O₅", "defect": "Ce in place of Ta", "method": "These results are calculated by density functional theory, in the hybrid HSE06 unless a key names another functional. The film is modelled by 6 periodic cells, with no surface, which were chosen from 8 for a low energy and a wide gap. First the learned potential PET-MAD-S 1.6 quenched them from the melt at about 70 K/ps, with springs to keep hot anions from pairing. r²SCAN then aged each by keeping whichever of over 100 local disturbances lowered it, and r²SCAN+rVV10 relaxed it to zero stress. Plain r²SCAN then relaxed its atoms once more. Each site is a random Ta atom of a cell. The film only relaxes about the defect, and isn't melted or annealed with it, so an impurity that was there during growth may be bonded otherwise. Our plane-wave PAW DFT code relaxed each charge at fixed volume and spin, first in r²SCAN (500 eV) from distorted starts and from the neighbouring charges' structures, and then in HSE06 (450 eV) from the best of those, at Γ. Spin–orbit coupling and zero-point motion are left out. Charged cells have Kumagai and Oba's correction, and vertical levels that of Gake et al., both in our own code, with the film's dielectric constants from perturbation theory in r²SCAN, at Γ in one to three of its cells.", "known_error": "In our tests, mostly on vacancies, H and main-group guests in oxides and nitrides, a site's thermodynamic level in HSE06 moved by 0.05 eV in VASP at the same structures (root mean square), by 0.2 in a cell four times as large, and by 0.2 with 60% more starts, which moved a mean of six sites by 0.1. Most hardly moved, and a few by 1 eV or more. Those starts moved HSE06's vertical levels by 0.4 eV, and formation energies in both HSE06 and r²SCAN by 0.2, apart from two sites in Si₃N₄. Where we compared them, HSE06's gaps of such cells lay from about 1.5 eV under measured ones (SiO₂ and AlN) to about 1 over (Nb₂O₅), so whether a level near an edge is in a real film's gap isn't settled.", "check_against_measurements": "In HSE06, eleven vertical levels in amorphous oxides were 0.9 eV from measured absorption, photoemission and detrapping energies (root mean square), which misses our bar of 0.6, though an absorption also has the attraction that these leave out. The error in a change was 1.2 eV, against 2.1 for predicting none. HSE06's thermodynamic levels in two silicate glasses failed against redox potentials in melts: under 80% of pairs were in order, and changes were worse than predicting none. A melt compensates each charge and these cells don't, and the errors follow the defect's charge, by about 1 eV for each unit.", "definitions": "A level is the Fermi level at which two relaxed charges are equal in energy, whatever barrier lies between them. A vertical level keeps the atoms of its first charge, and has no attraction between electron and hole. Each method's edges are its own highest filled and lowest empty levels of the same cell with nothing added. They can be tail states, and they and the film's own traps can lie on the miscoordinated atoms that a fast quench leaves. U is the level at which a charge gains an electron less that at which it loses one. It is given only at sites where every carrier is on or beside the defect, and the spin on the Ce changes in both steps with no bond between anions made or broken, so its mean needn't be the difference of the mean levels. A carrier counts as spread if under about half of it lies in a sphere of 15 atoms' volume. So small a cell can't hold a shallow, hydrogen-like state. A state with no unpaired electron is spin-restricted. Each method has its own state of each charge, which is the lowest that it found, except that one with a spread carrier has to be 0.7 eV lower to count, and one with a carrier trapped elsewhere 0.5 eV. Charges that weren't tried can be lower, as the film itself can trap further carriers. A bond is any contact within 0.45 Å of the covalent radii's sum that no third atom bridges at over 80°. Formation energies have the Fermi level at the method's own valence edge, and exchange atoms with fcc Ce and bcc Ta. They leave out what the glass itself gained, where undoing the defect shows a gain. If the Ce held all the change, its formal valence would be the charge plus 5. An atom's spin or share is that in its Voronoi cell.", "charges_tried": ["0", "−1", "−2"], "site": "4 of 6", "place_angstrom": [7.3, 2.46, 2.95], "bonds_of_the_Ta_that_was_there_in_r2scan": "O at 1.80, O at 1.93, O at 1.94, O at 1.96, O at 1.96 Å", "the_host_cells_atoms_by_number_of_bonds_in_r2scan": {"O": {"2": 60, "3": 15}, "Ta": {"4": 1, "5": 14, "6": 14, "7": 1}}, "structure_before_relaxing_made_from_the_r2scan_host": {"lattice_angstrom": [[11.385, -0.149, 0.019], [-0.15, 11.592, -0.033], [0.018, -0.032, 11.585]], "positions_angstrom": {"O1": [10.08, 2.67, 7.03], "O2": [6.6, 0.81, 3.03], "O3": [1.36, 6.99, 7.25], "O4": [3.78, 0.42, 7.86], "O5": [0.48, 7.33, 9.8], "O6": [8.26, 4.22, 11.68], "O7": [0.49, 2.14, 9.58], "O8": [6.89, 9.37, 9.47], "O9": [7.6, 3.61, 7.08], "O10": [2.51, 10.36, 0.51], "O11": [4.69, 9.65, 7.81], "O12": [7.02, 8.35, 1.96], "O13": [11.04, 9.82, 5.12], "O14": [7.84, -1.3, 3.63], "O15": [6.18, 9.3, 5.57], "O16": [6.3, 3.47, 1.63], "O17": [4.39, 12.11, 4.33], "O18": [3.3, 6.65, 11.03], "O19": [7.62, 5.57, 5.23], "O20": [2.9, 8.93, 9.8], "O21": [3.16, 3.26, 3.51], "O22": [10.96, 4.2, 2.57], "O23": [5.86, 11.61, 6.14], "O24": [5.0, 9.76, 3.15], "O25": [5.49, 5.91, 6.39], "O26": [0.71, 3.21, 4.6], "O27": [2.99, 5.38, 8.45], "O28": [10.39, 6.23, 0.28], "O29": [1.05, 8.03, 0.74], "O30": [7.23, 1.32, 10.94], "O31": [9.91, 0.61, 10.91], "O32": [1.83, 5.92, 3.08], "O33": [3.13, 7.97, 2.15], "O34": [2.7, 1.44, 5.53], "O35": [10.83, 11.57, 8.2], "O36": [8.93, 3.02, 9.53], "O37": [5.44, 6.15, 1.56], "O38": [9.92, 4.56, 5.12], "O39": [10.57, 9.06, 7.38], "O40": [4.81, 8.71, 12.05], "O41": [4.74, -0.13, -0.85], "O42": [8.76, 2.34, 4.22], "O43": [1.4, 4.73, 10.34], "O44": [5.26, 4.44, 10.68], "O45": [5.44, 7.28, 4.06], "O46": [7.19, 8.03, 7.38], "O47": [10.53, 6.99, 5.65], "O48": [8.61, 5.39, 2.57], "O49": [8.7, 2.24, 1.59], "O50": [7.46, 10.57, 0.38], "O51": [10.63, 3.26, 0.09], "O52": [1.69, 3.47, 1.33], "O53": [5.51, 6.9, 9.08], "O54": [4.97, 2.94, 6.67], "O55": [10.93, 4.89, 8.23], "O56": [8.29, 5.77, 8.56], "O57": [1.56, 8.15, 4.63], "O58": [6.59, 11.63, 8.61], "O59": [1.82, 9.71, 7.11], "O60": [1.99, 11.42, 9.68], "O61": [3.05, 2.33, 10.8], "O62": [9.18, 7.98, 10.01], "O63": [1.12, 0.97, 0.16], "O64": [9.67, 8.7, 1.1], "O65": [7.14, 6.5, 11.04], "O66": [0.72, 9.73, 2.76], "O67": [3.63, 1.03, 1.75], "O68": [6.24, 3.42, 4.28], "O69": [1.26, 0.86, 3.19], "O70": [10.63, 0.6, 5.22], "O71": [8.32, 10.63, 6.8], "O72": [10.82, 6.96, 3.08], "O73": [11.19, 9.85, 10.6], "O74": [8.25, 7.74, 4.51], "O75": [9.77, 11.05, 2.4], "Ta76": [10.14, 10.75, 6.67], "Ta77": [4.39, 1.2, 6.33], "Ta78": [9.17, 4.08, 8.09], "Ta79": [6.02, 10.81, 4.24], "Ta80": [3.07, 0.58, 0.01], "Ta81": [1.41, 4.15, 3.03], "Ta82": [11.18, 10.98, 3.55], "Ta83": [1.27, 3.03, 11.06], "Ta84": [6.26, 4.25, 5.96], "Ta85": [4.24, 5.78, 9.75], "Ta86": [8.92, 2.14, 11.29], "Ta87": [6.42, 4.98, 0.48], "Ta88": [9.8, 4.78, 1.17], "Ta89": [3.02, 1.44, 3.56], "Ta90": [6.43, 11.18, 10.41], "Ta91": [1.08, 5.91, 8.8], "Ta92": [5.16, 7.96, 2.25], "Ta93": [10.33, 2.7, 5.2], "Ta94": [8.29, 9.75, 1.81], "Ta95": [1.19, 7.81, 2.8], "Ta96": [0.49, 8.29, 6.22], "Ta97": [10.72, 8.1, 11.14], "Ta98": [2.96, 10.22, 8.42], "Ta99": [6.54, 9.98, 7.49], "Ta100": [7.51, 7.32, 9.38], "Ta101": [2.94, 8.55, 11.71], "Ta102": [0.22, 0.26, 10.04], "Ta103": [6.63, 7.31, 5.51], "Ta104": [9.4, 6.22, 4.26], "Ce105": [7.3, 2.46, 2.95]}}, "gap_in_hse06_ev": 5.05, "gap_in_r2scan_ev": 3.94, "levels": [{"charges": "0/−1", "above_valence_edge_in_hse06_ev": 1.37, "below_conduction_edge_in_hse06_ev": 3.68, "above_valence_edge_in_r2scan_ev": 0.64, "notes_on_hse06": ["Here the spin changes on the atoms beside the Ce, and hardly on the Ce itself."]}, {"charges": "−1/−2", "above_valence_edge_in_hse06_ev": 3.2, "below_conduction_edge_in_hse06_ev": 1.85, "above_valence_edge_in_r2scan_ev": 2.84}], "vertical_levels": [{"from_charge": "0", "to_charge": "−1", "above_valence_edge_in_hse06_ev": 3.45, "below_conduction_edge_in_hse06_ev": 1.6}, {"from_charge": "−1", "to_charge": "−2", "above_valence_edge_in_hse06_ev": 4.45, "below_conduction_edge_in_hse06_ev": 0.6}, {"from_charge": "−2", "to_charge": "−1", "above_valence_edge_in_hse06_ev": 1.99, "below_conduction_edge_in_hse06_ev": 3.06}], "gained_by_the_glass_itself_in_r2scan_ev": 0.02, "states_in_hse06": [{"charge": "0", "unpaired_electrons": 1, "carriers": "on or beside the defect", "lowest_of_the_charges_tried_at_fermi_levels": "below 1.37 eV", "formation_energy_in_r2scan_ev": 1.47, "bonds_of_the_added_Ce": "O at 2.08, O at 2.13, O at 2.33, O at 2.38, O at 2.39, O at 2.48, O at 2.63, O at 2.73 Å", "atoms_with_most_spin": [{"atom": "O2", "spin": 0.88, "from_the_added_atom_angstrom": 2.5, "bonds": "Ta at 2.01, Ce at 2.48 Å"}], "other_minima": [{"uncorrected_energy_over_this_in_hse06_ev": 0.56, "unpaired_electrons": 1}, {"uncorrected_energy_over_this_in_hse06_ev": 0.76, "unpaired_electrons": 1}], "unpaired_electrons_tried_in_either_method": [1], "starts": {"HSE06": 4, "r²SCAN": 9}, "largest_force_ev_per_angstrom": 0.043, "relaxed_positions_of_atoms_that_moved_over_0.15_angstrom": {"O2": [6.59, 0.82, 3.22], "O4": [3.71, 0.32, 7.6], "O9": [7.59, 3.74, 7.17], "O13": [10.98, 9.68, 5.08], "O15": [6.27, 9.16, 5.55], "O16": [6.2, 3.63, 1.81], "O19": [6.8, 5.01, 4.8], "O21": [3.09, 3.35, 3.39], "O22": [10.88, 4.61, 2.62], "O25": [5.47, 5.94, 6.65], "O26": [0.53, 3.26, 4.48], "O34": [2.93, 1.82, 5.49], "O35": [10.81, 11.4, 8.25], "O38": [9.51, 4.28, 4.79], "O39": [10.55, 8.83, 7.3], "O42": [8.76, 1.86, 4.46], "O47": [10.73, 6.64, 5.51], "O48": [8.47, 5.35, 2.42], "O49": [8.79, 2.46, 1.68], "O52": [1.45, 3.44, 1.35], "O54": [4.83, 2.95, 7.34], "O66": [0.9, 9.77, 2.79], "O68": [5.76, 2.66, 5.06], "O69": [1.39, 0.82, 3.37], "O70": [10.82, 0.49, 5.38], "O72": [10.84, 7.14, 2.99], "O74": [8.24, 7.11, 4.68], "Ta76": [10.16, 10.57, 6.71], "Ta77": [4.54, 1.37, 6.3], "Ta78": [9.16, 4.08, 8.25], "Ta84": [6.01, 4.13, 6.32], "Ta93": [10.29, 2.48, 5.27], "Ta96": [0.53, 8.13, 6.16], "Ta103": [6.5, 7.11, 5.48], "Ta104": [9.66, 6.03, 4.03], "Ce105": [7.42, 3.15, 3.43]}}, {"charge": "−1", "unpaired_electrons": 0, "lowest_of_the_charges_tried_at_fermi_levels": "above 1.37 eV and below 3.20 eV", "formation_energy_in_r2scan_ev": 2.11, "correction_included_in_hse06_ev": -0.03, "bonds_of_the_added_Ce": "O at 2.14, O at 2.17, O at 2.18, O at 2.19, O at 2.20, O at 2.58 Å", "unpaired_electrons_tried_in_either_method": [0], "starts": {"HSE06": 1, "r²SCAN": 10}, "largest_force_ev_per_angstrom": 0.057, "relaxed_positions_of_atoms_that_moved_over_0.15_angstrom": {"O2": [7.0, 0.08, 2.52], "O5": [0.36, 7.3, 9.9], "O12": [6.96, 8.61, 1.98], "O14": [8.05, -1.48, 3.91], "O16": [6.05, 3.46, 1.44], "O17": [5.03, 12.6, 4.07], "O19": [7.71, 5.59, 5.43], "O24": [4.92, 9.79, 3.31], "O26": [0.61, 3.04, 4.48], "O28": [10.25, 6.28, 0.4], "O34": [3.03, 0.84, 5.33], "O42": [8.64, 2.1, 4.37], "O49": [8.8, 2.47, 1.55], "O50": [7.59, 10.56, 0.21], "O64": [9.58, 8.89, 1.16], "O67": [3.81, 1.01, 1.62], "O68": [6.18, 3.69, 4.25], "O69": [1.52, 0.68, 3.19], "O75": [9.85, 11.16, 2.49], "Ta77": [4.57, 1.14, 6.33], "Ta79": [6.17, 10.77, 4.19], "Ta89": [3.3, 1.33, 3.44], "Ta94": [8.24, 10.05, 1.92], "Ta97": [10.61, 8.14, 11.28], "Ce105": [7.08, 2.25, 2.87]}}, {"charge": "−2", "unpaired_electrons": 1, "carriers": "on or beside the defect", "lowest_of_the_charges_tried_at_fermi_levels": "above 3.20 eV", "formation_energy_in_r2scan_ev": 4.95, "correction_included_in_hse06_ev": 0.04, "bonds_of_the_added_Ce": "O at 2.27, O at 2.30, O at 2.31, O at 2.31, O at 2.33, O at 2.64 Å", "atoms_with_most_spin": [{"atom": "Ce105", "spin": 0.99}], "other_minima": [{"uncorrected_energy_over_this_in_hse06_ev": 0.22, "unpaired_electrons": 1}], "unpaired_electrons_tried_in_either_method": [1], "starts": {"HSE06": 2, "r²SCAN": 8}, "largest_force_ev_per_angstrom": 0.044, "relaxed_positions_of_atoms_that_moved_over_0.15_angstrom": {"O2": [6.92, -0.04, 2.48], "O3": [1.33, 7.07, 7.37], "O5": [0.35, 7.29, 9.92], "O6": [8.1, 4.31, 11.65], "O12": [6.94, 8.61, 2.0], "O14": [8.05, -1.47, 3.95], "O16": [5.85, 3.5, 1.33], "O17": [4.96, 12.57, 4.1], "O19": [7.71, 5.6, 5.47], "O24": [4.87, 9.75, 3.34], "O26": [0.61, 3.05, 4.45], "O28": [10.19, 6.28, 0.41], "O34": [2.97, 0.94, 5.37], "O42": [8.7, 2.1, 4.42], "O44": [5.17, 4.55, 10.46], "O49": [8.89, 2.52, 1.52], "O50": [7.6, 10.55, 0.2], "O51": [10.64, 3.4, -0.05], "O53": [5.48, 7.03, 8.96], "O64": [9.56, 8.89, 1.16], "O65": [7.02, 6.59, 10.96], "O67": [3.78, 1.0, 1.64], "O68": [6.07, 3.76, 4.3], "O69": [1.49, 0.67, 3.2], "O70": [10.76, 0.53, 5.29], "O75": [9.82, 11.17, 2.51], "Ta77": [4.56, 1.16, 6.33], "Ta85": [4.2, 5.95, 9.64], "Ta87": [6.26, 4.97, 0.37], "Ta89": [3.26, 1.35, 3.46], "Ta94": [8.18, 10.06, 1.95], "Ta97": [10.58, 8.13, 11.31], "Ce105": [7.02, 2.26, 2.84]}}]}